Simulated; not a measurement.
{"formula": "BaZrN2", "space_group": "P4/nmm", "property": "point defect", "of": {"defect": "V on Zr's site"}, "method": {"name": "r²SCAN supercell at one k-point, searched from several starting structures in PBEsol, relaxed in VASP, given its energies by single points in our DFT code, corrected for its size, and set against HSE06's band edges", "program": "VASP 6.6.1 for the supercells' structures, with our DFT code for their energies, our DFT code for the band edges and the permittivity, and pydefect 0.10.1 for the correction", "known_error": "Twenty-nine levels of Ti to Cu, nearly all in tetrahedral semiconductors, were 0.2 eV from measured ones on average, but both in gaps of over 3.5 eV were 0.8 too high; formation energies were 0.5 eV off for Schottky and Frenkel pairs, nearly all in halides, and a like calculation of neutral oxygen vacancies was 0.8 eV off. All those tests but the oxygen vacancies' had VASP's energies for the supercells, and not our DFT code's. The cells weren't relaxed again in our DFT code, which would usually change the energies only slightly. A capture's relaxation and emission peak are more sensitive to that."}, "notes": ["Charges from +1 to −1 were calculated, in a supercell of 64 atoms whose images lie 11.8 Å apart. There, at one mean-value k-point, away from Γ, VASP relaxed twelve defect structures with PBEsol, and then, with r²SCAN, the best at each charge that the defect held. A relaxation stops, often at its first step in the second functional, once it is predicted to gain under 4 meV more in the first or 8 meV in the second, and that gain is counted. One that runs out of steps may have up to 50 meV left. The size correction (after Kumagai and Oba) uses a static permittivity of 22 to 34 by axis.", "Where V has a partly filled d or f shell, its levels are less sure, since r²SCAN misplaces such a shell.", "The remaining notes are on the crystal's structure and ground state.", "The gap in r²SCAN is typically 20 to 30% too narrow, by our tests."], "caution": "Some of these results are doubtful; see the notes after them.", "values": {"host_band_gap_eV": 2.07, "stable_charges": [1, 0], "further_charges_may_be_stable": true, "transition_levels": [{"charges": "+1/0", "above_valence_band_eV": 1.54, "below_conduction_band_eV": 0.53, "kind": "electron localised at the defect"}], "formation_energy_with_fermi_level_at_valence_band_top_eV": {"+1": -0.42, "0": 1.12, "-1": 3.92}, "formation_energy_with_fermi_level_in_mid_gap_eV": 0.61, "growth_for_these_energies": {"favours_the_defect": "most", "chemical_potentials_from_elements_at_0_K_eV": {"V": -2.3, "Zr": -2.88}, "in_equilibrium_with": ["solid ZrN from our own calculations", "solid Ba₂VN₃ from the Materials Project"]}, "unpaired_electrons": {"+1": 0, "0": 1}, "capture_of_a_carrier": {"charge_before": 0, "captures": "hole", "zero_phonon_line_eV": 1.54, "relaxation_energy_eV": 0.37, "mean_phonon_energy_meV": 74, "huang_rhys_factor": 4.9, "classical_barrier_to_nonradiative_capture_eV": 0.94, "emission_peak_if_radiative_eV": 1.18, "emission_width_at_300_K_eV": 0.41}}, "structure": {"origin_choice": 2, "cell": {"a": 4.17, "c": 8.404}, "sites": [["Ba", "2c", 0.25, 0.25, 0.3481], ["Zr", "2c", 0.25, 0.25, 0.9124], ["N", "2a", 0.75, 0.25, 0], ["N", "2c", 0.25, 0.25, 0.6755]], "relaxed_in": "r²SCAN", "starting_structure": "a calculated one from the Materials Project"}, "ground_state": {"method": "r²SCAN", "program": "our DFT code", "energy_above_hull_meV_per_atom": 0, "magnetic_order": "none"}, "notes_on_the_results": {"notes": ["Aligned by the mean electrostatic potential, HSE06's valence-band top lies 0.48 eV below r²SCAN's, and its conduction-band bottom 0.15 eV above r²SCAN's, whose gap is 1.43 eV with the supercell's settings. Unless it is said below, a deep level stays put while those edges move, so its depth changes by that edge's shift.", "The formation energies and levels are from single points in our DFT code with r²SCAN, at the same k-point, on the structures that VASP relaxed: the perfect cell's and the defect's at charges of +1, 0 and −1, and also as the trapped electron distorts it. The elements' energies are our DFT code's too, as the chemical potentials are. The structures, the spins, the orbitals that decide which states count and the relaxation that follows a capture are VASP's. So are r²SCAN's own gap and band edges above.", "At the level (+1/0) the electron is localised on a single V (one with 5 N neighbours). Its energy is taken from the orbital that it fills, in the distorted cell with that orbital empty, since r²SCAN would spread it out, and moves with the conduction-band bottom from r²SCAN to HSE06. It isn't known whether the defect can turn negative, since no starting structure put a second electron into the first one's distortion.", "At a charge of +1, it has 5 N at 1.70 to 2.07 Å, where Zr had 5 N at 1.99 to 2.21 Å. At a charge of 0 the defect has the localised electron. 72% of its orbital is on one V. The V's 5 bonds to N, of 1.70 to 2.07 Å, lengthen by between 0.02 and 0.07 Å.", "At a charge of 0 the defect can capture a hole from the valence-band top, which frees 1.54 eV. The atoms then move, by 0.8 amu^½ Å in mass-weighted distance, and give 0.37 eV to phonons, so the emission peaks at 1.18 eV. Of that relaxation, 0.18 eV is the correction for the cell's size, mostly for the ions' polarisation beyond it. The motion and its forces are only those within the cell. By the forces that set off that motion, the phonons' mean energy is 74 meV, and so the Huang–Rhys factor is 4.9. That makes the band 0.39 eV wide at half its height in the cold, and 0.41 eV at 300 K. The two states' parabolas cross 0.94 eV up, which is the classical barrier to capture without light. Any error in HSE06's gap passes into these energies. Stiff modes rule the phonons' mean energy, so the Huang–Rhys factor is a lower bound. This isn't the light of a transition within V's own d or f shells, which wasn't calculated. In our tests in GaN, this method's emission peaks were 0.15 to 0.9 eV too low.", "N₂ is taken as no richer than at 1000 K and 1 bar, and all else is at 0 K. With the Fermi level less than 0.42 eV above the valence-band top its energy is below zero, so it would form until it had pushed the Fermi level back.", "At a charge of −1, where it isn't stable, the last carriers may be the band's own, which only so small a cell holds near the defect. Only the nearest neighbours are listed, so longer bonds may be left out.", "The remaining notes are on the crystal's structure and ground state.", "Learned potentials relaxed some other structures of this formula and put them higher, and DFT didn't calculate them, so one may still be lower."]}, "run_times": {"this_property": ["Our DFT code, r²SCAN single point, 6 runs: from 3 s (8 atoms, 64 k-points) to 87 s (64 atoms, 1 k-point, spin-polarised) on 4 vCPUs (Intel Xeon), summing to 4.4 min.", "Our DFT code, HSE06 single point with band energies (8 atoms, 128 k-points, bands at 1 k-point): 24 s on 16 vCPUs (AMD EPYC).", "Our DFT code, r²SCAN single point with band energies, 2 runs (8 atoms, 128 k-points): 4 s (bands at 4 k-points) and 11 s (bands at 18 k-points) on 4 vCPUs (Intel Xeon).", "Our DFT code, r²SCAN DFPT Γ-point phonons, permittivity and Born charges with their ground state (8 atoms, 144 k-points, further k-points of its own for the field's response): 68 s on 4 vCPUs (Intel Xeon 6975P-C).", "pydefect, finite-size charge corrections, 18 runs: 2 to 5 s each on 4 vCPUs, summing to 49 s.", "Its runs, timed or not, include those on the perfect crystal, and any on an element, but not those behind its hull of competing phases."]}}